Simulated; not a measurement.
{"formula": "SrMgNi(PO4)2", "space_group": "P-1", "property": "refractive index and optical absorption", "method": {"name": "r²SCAN+U by independent particles, moved to HSE06's gap, without excitons, local fields, phonons or spin–orbit coupling", "program": "dft", "known_error": "We have no test on magnets, and in our tests on 54 other crystals with direct gaps over 1.2 eV, it missed the refractive index measured below the gap by 3% on average."}, "notes": ["In a magnet one shift for all transitions is crude, and those within an ion's own shell, which colour many such crystals, are missing.", "The onsets share the error of HSE06's gap. In our tests on 44 magnetic insulators of 3d metals, HSE06 missed the measured gap, mostly an edge of absorption, by 0.7 eV on average, and was usually too wide.", "The remaining notes are on the crystal's structure and ground state.", "In our tests on oxides of divalent Mn or Ni, the gap in r²SCAN with a U was mostly too narrow, by up to 1.8 eV.", "r²SCAN+U can choose the wrong magnetic order, or give one to a crystal that really has none."], "structure": {"cell": {"a": 5.466, "b": 6.763, "c": 9.187, "alpha": 110.67, "beta": 101.03, "gamma": 98.06}, "sites": [["Sr", "2i", 0.2424, 0.1989, 0.4434], ["Mg", "2i", 0.4924, 0.401, 0.1565], ["Ni", "2i", 0.1414, 0.8549, 0.0596], ["P", "2i", 0.1073, 0.5723, 0.2588], ["P", "2i", 0.3449, 0.0277, 0.804], ["O", "2i", 0.1171, 0.4067, 0.0935], ["O", "2i", 0.1195, 0.9539, 0.8676], ["O", "2i", 0.1488, 0.4801, 0.7019], ["O", "2i", 0.1554, 0.8019, 0.2618], ["O", "2i", 0.2477, 0.0026, 0.6315], ["O", "2i", 0.337, 0.547, 0.3737], ["O", "2i", 0.4553, 0.1158, 0.1887], ["O", "2i", 0.5041, 0.7384, 0.0778]], "relaxed_in": "r²SCAN+U (U = 2.4 eV on Ni)", "starting_structure": "a calculated one from the Materials Project"}, "values": {"refractive_index_at_long_wavelengths": 1.67, "electronic_permittivity": 2.79, "refractive_index_at_589_nm": 1.68, "refractive_index_at_589_nm_by_polarisation": {"at 24° from b": 1.67, "at 12° from c": 1.69, "at 32° from a": 1.69}, "birefringence_at_long_wavelengths": 0.025, "birefringence_at_589_nm": 0.027, "abbe_number": 70, "onset_of_direct_absorption_at_1_per_μm_eV": 5.63, "onset_above_band_gap_eV": 0.23, "onset_of_direct_absorption_at_10_per_μm_eV": 6.54, "direct_absorption_at_589_nm_per_μm": 0, "efficiency_of_an_ideal_solar_cell_0.5_μm_thick_by_direct_absorption_percent": 0.0}, "ground_state": {"method": "r²SCAN+U", "program": "dft", "energy_above_hull_meV_per_atom": 0, "magnetic_order": "antiferromagnetic"}, "notes_on_the_results": {"notes": ["Every transition is moved up by 1.27 eV, which makes the least direct gap 5.41 eV, as in HSE06. That is also its band gap, to within 0.02 eV.", "The transition across r²SCAN+U's least direct gap is forbidden or nearly so: its Kane energy 2|p|²/m is under 0.01 eV. No transition at that point up to 3.0 eV higher has a mean Kane energy of 1 eV.", "Some polarisation reaches 1 per μm at 5.58 eV, and at 5.79 eV all of them do, a spread of 0.21 eV. The first polarisation lies at 18° from a and the last at 45° from b, 89° apart.", "Up to 12 eV, the mean ε₂, smoothed, has peaks of 0.49 at 6.5 eV and 0.49 at 7.3 eV."]}, "run_times": {"this_property": ["HSE06 single point with band energies (52 atoms, 12 k-points, bands at 6 k-points, spin-polarised): 1.8 min on 32 vCPUs (AMD EPYC).", "r²SCAN+U single point with independent-particle optics, 2 runs (52 atoms, 80 k-points, spin-polarised): 3.2 min (1 k-point for the optics, 123 empty bands) and 46 min (178 empty bands) on 16 vCPUs (AMD EPYC).", "Together these used 14 vCPU-hours."]}}